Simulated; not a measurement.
{"formula": "Mn7SiO12", "space_group": "I4_1/acd", "property": "orbital make-up of the electronic states", "method": {"name": "r²SCAN+U (U = 1.7 eV on Mn), with Löwdin's projections of the states", "program": "our DFT code", "known_error": "In our tests on eleven compounds of Cr to Ni, VASP's U, which acts on other orbitals than our DFT code's, gave the d states 1 to 9 points more of the valence edge, in one made the lowest empty state another band's, and moved the d states' centre up by up to 0.4 eV and the anion's p down by up to 0.6 in the five where those were compared, while another choice of orbitals often changes a share by 10 to 60% of itself."}, "notes": ["Our DFT code projects the states on free atoms' orbitals, made orthogonal by Löwdin's method, and our own script averages over energy, so counts and shares are approximate.", "A shell's centre is the mean energy of the middle 80% of its filled states, over all its element's atoms, and its marks are the means around their 10% and 90% points. Its count includes its share of the bonds, so a formally empty shell has one too.", "What a shell has below the lowest energy that is counted, as in the 2s bands of N, O and F, is left out, so its count can be short.", "Energies are from the valence-band top, and states are counted down to −12 eV. A shell may have gaps between its marks, so its centre is a mean and needn't be a level. Weight in a distant band can pull a mark far out, and the centre too.", "The U lowers the filled states of the shell that it acts on and raises the empty ones, so these figures depend on its size.", "The shares of the highest filled and the lowest empty state are means over any states that are degenerate with them. Those within 0.3 eV can differ, since a flatter band nearby can outweigh that state.", "The rest of the states lies in shells that aren't named, such as most elements' outer s, or in no orbital, as between the atoms. Most metals' empty p shells aren't projected on, so their neighbours' counts and shares take in part of that weight.", "The remaining notes are on the crystal's structure and ground state.", "In our tests on oxides of divalent Mn or Ni, the gap in r²SCAN with a U was mostly too narrow, by up to 1.8 eV.", "r²SCAN+U can choose the wrong magnetic order, or give one to a crystal that really has none."], "caution": "The crystal's structure or ground state is in some doubt; see the notes after the results.", "values": {"filled_shells": {"Mn 3d": {"electrons_per_atom": 4.9, "centre_eV": -3.99, "lower_mark_eV": -6.4, "upper_mark_eV": -1.5}, "Si 3p": {"electrons_per_atom": 0.9, "centre_eV": -6.24, "lower_mark_eV": -7.4, "upper_mark_eV": -3.5}, "O 2p": {"electrons_per_atom": 5.1, "centre_eV": -4.27, "lower_mark_eV": -6.8, "upper_mark_eV": -1.8}}, "shares_within_0.3_eV_of_the_valence_band_top_percent": {"Mn 3d": 48, "O 2p": 47, "the rest": 4}, "shares_within_0.3_eV_of_the_conduction_band_bottom_percent": {"Mn 3d": 54, "O 2p": 38, "the rest": 8}, "shares_of_the_highest_filled_state_percent": {"O 2p": 49, "Mn 3d": 47, "the rest": 4}, "shares_of_the_lowest_empty_state_percent": {"Mn 3d": 56, "O 2p": 34, "the rest": 11}, "other_spins_edge_below_the_valence_band_top_eV": 1.82, "other_spins_edge_above_the_conduction_band_bottom_eV": 1.83, "top_and_bottom_have_opposite_spins": false}, "structure": {"origin_choice": 2, "cell": {"a": 9.469, "c": 18.76}, "sites": [["Mn", "8b", 0, 0.25, 0.125], ["Mn", "16c", 0, 0, 0], ["Mn", "16e", 0.0344, 0, 0.25], ["Mn", "16f", 0.2326, 0.4826, 0.125], ["Si", "8a", 0, 0.25, 0.375], ["O", "32g", 0.0791, 0.1351, 0.9249], ["O", "32g", 0.1049, 0.1022, 0.6953], ["O", "32g", 0.144, 0.0738, 0.057]], "relaxed_in": "r²SCAN+U (U = 1.7 eV on Mn)", "starting_structure": "a measured one from the Crystallography Open Database"}, "ground_state": {"method": "r²SCAN+U", "program": "our DFT code", "energy_above_hull_meV_per_atom": 0, "magnetic_order": "ferromagnetic"}, "notes_on_the_results": {"notes": ["The remaining notes are on the crystal's structure and ground state.", "The electrons with a U may settle in several states, and this is the lowest that a search found in this cell."]}, "run_times": {"this_property": ["Our DFT code, r²SCAN+U single point with density of states (80 atoms, 4×4×4 k-mesh, 7×7×7 k-mesh for the density of states, spin-polarised): 11 min on 16 vCPUs (AMD EPYC)."]}}